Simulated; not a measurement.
{"formula": "H2SO4", "space_group": "C2/c", "property": "electric field gradients and quadrupole couplings", "method": {"name": "r²SCAN+rVV10", "program": "dft", "known_error": "In our tests on 74 crystals, 83 quadrupole couplings of various elements lay typically 10% from the measured ones, and within 25% four times in five, though small ones can be far off."}, "notes": ["The gradients are for atoms at rest. Vzz is the tensor's principal value of largest size. A coupling is the size of eQVzz/h, for the isotope's tabulated quadrupole moment Q (Stone, IAEA, INDC(NDS)-0833, 2021). A site's number counts its element's sites in the structure's order.", "Our tests had no ²H. Where water or a CH₃, NH₃ or NH₄ group turns, a measured coupling is an average, and can be far smaller.", "The remaining notes are on the crystal's structure and ground state.", "In a crystal of molecules, the gap in r²SCAN+rVV10 was typically 35 to 45% narrower than by G₀W₀ in our tests."], "caution": "Some of these results are doubtful; see the notes after them.", "structure": {"cell": {"a": 8.151, "b": 4.539, "c": 8.456, "beta": 111.91}, "sites": [["H", "8f", 0.1262, 0.1499, 0.132], ["S", "4e", 0, 0.4355, 0.25], ["O", "8f", 0.0049, 0.2284, 0.1066], ["O", "8f", 0.1611, 0.401, 0.8209]], "relaxed_in": "r²SCAN+rVV10", "starting_structure": "a measured one from the Crystallography Open Database"}, "values": {"sites": {"H": {"Vzz_1e21_V_per_m2": 2.95, "asymmetry": 0.15, "isotope": "2H", "quadrupole_coupling_size_MHz": 0.204, "highest_NQR_line_MHz": 0.16}, "S": {"Vzz_1e21_V_per_m2": -5.4, "asymmetry": 0.63, "isotope": "33S", "quadrupole_coupling_size_MHz": 9.06, "highest_NQR_line_MHz": 4.83}, "O1": {"Vzz_1e21_V_per_m2": 15.1, "asymmetry": 0.84, "Vzz_axis": "at 47° to the line to its nearest atom, an H", "isotope": "17O", "quadrupole_coupling_size_MHz": 9.35, "highest_NQR_line_MHz": 2.54}, "O2": {"Vzz_1e21_V_per_m2": 13.1, "asymmetry": 0.06, "Vzz_axis": "towards a neighbouring S", "isotope": "17O", "quadrupole_coupling_size_MHz": 8.11, "highest_NQR_line_MHz": 2.43}}}, "ground_state": {"method": "r²SCAN+rVV10", "program": "dft", "energy_above_hull_meV_per_atom": 0, "magnetic_order": "none"}, "notes_on_the_results": {"notes": ["By Löwdin's projections, O1's p orbital along the axis of Vzz holds 1.38 electrons, and the two across it 1.79 each on average; O2's p orbital along the axis of Vzz holds 1.45 electrons, and the two across it 1.77 each on average. These counts move charge from anions to cations, so they compare only between sites with like neighbours, and to about 0.03 electron. In our tests such counts followed large changes of a gradient, but not always those of about 10%.", "Where the asymmetry is near 1, Vzz's sign and axis say little.", "The remaining notes are on the crystal's structure and ground state.", "Its volume ends 5% smaller than in the measured structure from which it began. The calculation leaves out thermal and zero-point expansion."]}, "run_times": {"this_property": ["r²SCAN+rVV10 single point with electric field gradients (14 atoms, 256 k-points): 7 s on 16 vCPUs (AMD EPYC).", "r²SCAN+rVV10 single point (14 atoms, 256 k-points): 6 s on 16 vCPUs (AMD EPYC).", "Together these used 3.5 vCPU-minutes."]}}